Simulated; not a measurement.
{"formula": "Zn5GaAl2", "space_group": "Pbam", "property": "relaxed structure and formation energy", "method": {"name": "r²SCAN", "program": "dft", "known_error": "On alloys and other crystals with few anions or none in our tests, it missed measured formation enthalpies by 0.05 eV per atom and volumes by 1.5% on average. Its competing phases and elements may have used any of our builds. Put on one zero, their energies agreed within 0.13 meV per atom in nine of ten, but about one magnetic run in fifty ended in another state."}, "notes": ["A learned potential took the relaxation's first steps, and DFT finished it. No distortion of lower symmetry was looked for, except any that an order of spins or orbitals brings, so the crystal may be unstable against one.", "The hull is built from a list of measured and predicted phases of these elements, in the same method. Most of those were relaxed by a learned potential and then loosely by DFT, which in a few left the potential's cell as it was.", "The states at the Fermi level are averaged over about 0.1 eV.", "A label such as Zn1 counts that element's sites, in the structure's order.", "The formation energy is relative to hcp Zn, α-Ga and fcc Al.", "Our list of phases has no other structure of this formula, so none was compared."], "values": {"formation_energy_eV_per_atom": 0.052, "energy_above_hull_meV_per_atom": 52, "cohesive_energy_eV_per_atom": 2.12, "band_gap_eV": 0.0, "states_at_fermi_level_per_eV_per_atom": 0.28, "unenhanced_sommerfeld_coefficient_mJ_per_K2_per_mol_of_atoms": 0.67, "density_g_per_cm3": 6.16, "volume_Å3_per_atom": 15.17, "magnetic_order": "none", "dimensions_of_bonding": 3, "is_polar": false, "nearest_neighbours_Å": {"Zn–Zn": 2.73, "Zn–Al": 2.74, "Ga–Al": 2.78}, "neighbours": {"Zn1": "6 Zn (2 at 2.73 and 4 at 2.78 Å), 4 Al at 2.78 Å and 2 Ga at 2.80 Å [cuboctahedron]", "Zn2": "7 Zn (1 at 2.73, 2 at 2.74 and 4 at 2.80 Å), 4 Al (2 at 2.75 and 2 at 2.79 Å) and 1 Ga at 2.81 Å [cuboctahedron]", "Zn3": "6 Zn (2 at 2.74, 2 at 2.78 and 2 at 2.80 Å), 4 Al at 2.74 to 2.82 Å and 2 Ga at 2.80 Å [cuboctahedron]", "Ga": "4 Al at 2.78 Å and 8 Zn (6 at 2.80 and 2 at 2.81 Å) [cuboctahedron]", "Al": "10 Zn at 2.74 to 2.82 Å and 2 Ga at 2.78 Å [cuboctahedron]"}, "shortest_distances_of_other_pairs_Å": {"Ga–Ga": 3.91, "Al–Al": 3.91}, "lowest_mixture_of_other_formulas": [{"formula": "Zn", "share_of_atoms": 0.625}, {"formula": "Al", "share_of_atoms": 0.25}, {"formula": "Ga", "share_of_atoms": 0.125}], "energy_above_that_mixture_meV_per_atom": 52}, "structure": {"cell": {"a": 5.597, "b": 11.083, "c": 3.914}, "sites": [["Zn", "2a", 0, 0, 0], ["Zn", "4g", 0.0003, 0.2466, 0], ["Zn", "4h", 0.2464, 0.1268, 0.5], ["Ga", "2c", 0, 0.5, 0], ["Al", "4h", 0.2493, 0.8742, 0.5]], "relaxed_in": "r²SCAN", "before_relaxation": {"source": "a calculated one from the Alexandria database", "space_group": "Pbam", "cell": {"a": 5.6, "b": 11.245, "c": 4.028}, "sites": [["Zn", "2a", 0, 0, 0], ["Zn", "4g", 0.001, 0.2447, 0], ["Zn", "4h", 0.2468, 0.1267, 0.5], ["Ga", "2c", 0, 0.5, 0], ["Al", "4h", 0.2486, 0.8747, 0.5]]}}, "notes_on_the_results": {"notes": ["No lower state came from starting with parallel spins."]}, "run_times": {"relaxation_and_ground_state": ["The learned potential PET-MAD, first guess at the structure, which DFT may not use (16 atoms): 9 s on 4 vCPUs (Intel Xeon).", "r²SCAN single point, 2 runs (16 atoms): 14 s (140 k-points, light settings) and 19 s (32 k-points, spin-polarised) on 4 vCPUs.", "r²SCAN single point, 3 runs (16 atoms): from 8 s to 10 s (both of those: 140 k-points, spin-polarised, light settings) on 16 vCPUs (AMD EPYC), summing to 28 s.", "r²SCAN relaxation, 2 runs (16 atoms): 15 s (180 k-points, 5 steps) and 29 s (378 k-points, 8 steps) on 16 vCPUs (AMD EPYC).", "r²SCAN single point with band energies (16 atoms, 180 k-points, bands at 179 k-points): 15 s on 16 vCPUs (AMD EPYC).", "Together these used 26 vCPU-minutes."]}}